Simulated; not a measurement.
{"formula": "La2AgAl", "space_group": "Pmm2", "property": "Bader charges", "method": {"name": "r²SCAN, with Bader's analysis of the density", "program": "our DFT code", "known_error": "In our tests on over 100 crystals, our DFT code's and VASP's mean charges of an element differed by 0.01 e in the median, and by about 0.3 e at most, in perchlorates, where our DFT code's match a calculation with all the electrons."}, "notes": ["Sites are numbered by element in the order of the structure's list, and are given only where an element's atoms differ by 0.05 e or more.", "A Bader charge is not an oxidation state: in a salt it's usually smaller, and in an alloy it also counts how the atoms share the space.", "Our own script averages the atoms' charges, and gives any maximum of the density on a bond between two like atoms of a non-metal or metalloid to those atoms.", "Electrons between the atoms, as in an electride, count as an atom's unless the density has a maximum there."], "caution": "The crystal's structure or ground state is in some doubt; see the notes after the results.", "values": {"mean_charges_e": {"La": 1.09, "Ag": -1.22, "Al": -0.96}, "charges_of_unlike_sites_e": {"La1": 1.04, "La2": 1.13}, "mean_basin_volumes_Å3": {"La": 25.0, "Ag": 28.7, "Al": 27.9}}, "structure": {"cell": {"a": 3.76, "b": 5.061, "c": 5.606}, "sites": [["La", "1a", 0, 0, 0], ["La", "1b", 0, 0.5, 0.3823], ["Ag", "1c", 0.5, 0, 0.5422], ["Al", "1d", 0.5, 0.5, 0.8592]], "relaxed_in": "r²SCAN", "starting_structure": "a calculated one from the Alexandria database"}, "ground_state": {"method": "r²SCAN", "program": "our DFT code", "energy_above_hull_meV_per_atom": 47, "magnetic_order": "none"}, "notes_on_the_results": {"notes": ["The remaining notes are on the crystal's structure and ground state.", "Another structure of this formula, one from Alexandria in space group P4/mmm, lies 14 meV per atom below the crystal."]}, "run_times": {"this_property": ["Our DFT code, r²SCAN single point with Bader charges (4 atoms, 1,980 k-points): 81 s on 4 vCPUs (Intel Xeon)."]}}